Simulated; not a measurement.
{"formula": "Sr2ZnWO6", "space_group": "P2_1/c", "property": "point defect", "of": {"defect": "Zn on Sr's site"}, "method": {"name": "DD-RSH-CAM supercell at one k-point, with the atoms held where r²SCAN left them after a search in PBEsol, and corrected for its size", "program": "VASP 6.6.1, with our DFT code for the band gap and the permittivities, and pydefect 0.10.1 for the correction"}, "notes": ["Charges from +2 to −2 were calculated, in a supercell of 80 atoms whose images lie 11.2 Å apart. There, at one mean-value k-point, away from Γ, VASP relaxed 18 defect structures with PBEsol, and then, with r²SCAN, the best at each charge that the defect held. A relaxation stops, often at its first step in the second functional, once it is predicted to gain under 4 meV more in the first or 8 meV in the second, and that gain is counted. One that runs out of steps may have up to 50 meV left. The size correction (after Kumagai and Oba) uses a static permittivity of 25 to 32 by axis.", "An electron that might trap itself beside it wasn't sought. This Zn has no valence electron left to give once the defect's charge is 0, so at +2 the further holes are on the host's atoms. Only the nearest neighbours are listed, so longer bonds may be left out.", "The remaining notes are on the crystal's structure and ground state.", "In a wide-gap oxide of Ti, V, Nb, Ta, Mo or W, the gap in r²SCAN is typically 0 to 15% below the measured edge of absorption, by our tests.", "With spin–orbit coupling a gap in r²SCAN is usually too narrow, so it needn't be nearer the real one than the gap without."], "caution": "Some of these results are doubtful; see the notes after them.", "structure": {"cell": {"a": 5.627, "b": 5.607, "c": 9.713, "beta": 125.35}, "sites": [["Sr", "4e", 0.2524, 0.017, 0.7495], ["Zn", "2a", 0, 0, 0], ["W", "2d", 0.5, 0, 0.5], ["O", "4e", 0.2077, 0.0063, 0.2609], ["O", "4e", 0.2666, 0.7173, 0.0273], ["O", "4e", 0.3125, 0.2373, 0.0279]], "relaxed_in": "r²SCAN", "starting_structure": "a measured one from the Crystallography Open Database"}, "values": {"host_band_gap_eV": 5.84, "stable_charges": null, "transition_levels": [{"charges": "+2/0", "above_valence_band_eV": 1.6, "below_conduction_band_eV": 4.24}, {"charges": "0/-1", "above_valence_band_eV": null, "below_conduction_band_eV": null}]}, "ground_state": {"method": "r²SCAN", "program": "our DFT code", "energy_above_hull_meV_per_atom": 0, "magnetic_order": "none"}, "notes_on_the_results": {"notes": ["The perfect crystal gains by a distortion that a defect or a carrier set off in another calculation, so it is probably unstable at 0 K, and these numbers are for the undistorted form.", "VASP then ran DD-RSH-CAM on five of the defect's structures and on the perfect cell, with the atoms held. Those are the states that were stable in r²SCAN or might become so, and the hybrid hasn't tested any other charge. The valence-band top is the perfect cell's highest level, moved by r²SCAN's step from its k-point to the true top, and the gap of 5.8 eV is DD-RSH-CAM's by our DFT code. These values leave out spin–orbit coupling, which narrows the ground state's gap by 0.10 eV. DD-RSH-CAM's share of exact exchange falls from 100% at short range to 23% at long range, which is the inverse of the crystal's electronic permittivity, and is half way between at 0.3 Å. Where a band edge is made of d levels whose shell isn't full, DD-RSH-CAM's gap can be far too wide: by 1 to 3 eV in the monoxides from MnO to NiO (Liu et al., 2020, J. Phys.: Condens. Matter 32, 015502). In our tests it is 0.7 eV too wide in TiO₂, whose shell is empty, and in LiCoO₂, whose cobalt has no moment, it is 6.5 eV where HSE06 gives 4.2.", "The study in r²SCAN has these doubts. At a charge of −1, but for the move of the conduction-band bottom to HSE06's, electrons are bound hardly more deeply than in the perfect crystal, if at all, and may lie on the host. So that charge isn't counted. Whether a charge more negative than 0 is stable isn't known, since that turns on an energy that this method can't give. The hybrid ran only on its structures, so a level beside a charge of −1 isn't settled here either.", "As the Fermi level rises through the gap, the defect's charge seems to go from +2 to 0, then −1. (+2/0) lies 1.60 eV above the valence-band top and 4.24 eV below the conduction-band bottom. It takes more than one electron at once, but there the charge +1 lies 0.04 eV higher, so near that a negative U isn't shown. (0/−1) isn't settled, and came out 4.56 eV above the valence-band top and 1.29 eV below the conduction-band bottom.", "Counting from the valence-band top, the study from r²SCAN's energies, in HSE06's gap of 4.6 eV, has (+2/0) at 0.65 eV; (0/−1) at 4.11 eV. That puts (+2/0) 3.93 eV and (0/−1) 0.47 eV below HSE06's conduction-band bottom. Not all of that study's levels are settled.", "At a charge of 0, it has 4 O at 2.00 to 2.14 Å, where Sr had 9 O at 2.54 to 2.95 Å (of which 5 O are now 3.23 to 3.60 Å away), and lies 0.9 Å off the site. At a charge of −1, with one unpaired electron and 81% of the atoms' spin on one W, it has 4 O at 2.00 to 2.14 Å, where Sr had 9 O at 2.54 to 2.95 Å (of which 5 O are now 3.26 to 3.57 Å away), and lies 0.8 Å off the site. At a charge of +2, it has 7 O at 1.98 to 2.95 Å, where Sr had 9 O at 2.54 to 2.95 Å (of which 2 O are now 3.17 to 3.24 Å away), and lies 0.5 Å off the site, and one O atom has moved 1.4 Å towards the defect's site, and two O have formed a bond of 1.50 Å.", "At a charge of +2, DD-RSH-CAM leaves a force of 1.0 eV/Å, net of any in the perfect cell, on an atom, so that state might gain up to some tenths of an eV by relaxing.", "In the study in r²SCAN, but for the move of the valence-band top to HSE06's, the last hole at a charge of +2 is bound hardly more deeply, if at all, than one that traps itself in the perfect crystal, which gains 0.48 eV with its self-interaction avoided. So it may belong or pass to the host, and that charge may not be stable."], "on_the_method": {"known_error": "This sort of defect wasn't checked systematically, but donors' levels deeper than 0.1 eV were 0.4 eV from measured ones on average, and anion vacancies' 0.2 eV."}}, "run_times": {"this_property": ["Our DFT code, r²SCAN DFPT permittivity and Born charges with their ground state (20 atoms, 36 k-points, further k-points of its own for the field's response): 20 s on 16 vCPUs (AMD EPYC).", "Our DFT code, RPA@r²SCAN dielectric matrix at one q-point with its ground state (20 atoms, 2 k-points, 1,043 empty bands, 150 eV screening cutoff): 26 s on 16 vCPUs (AMD EPYC).", "Our DFT code, DD-RSH-CAM single point (20 atoms, 24 k-points): 53 s on 16 vCPUs (AMD EPYC).", "Our DFT code, DD-RSH-CAM's screened stand-in single point with band energies (20 atoms, 24 k-points, bands at 6 k-points): 2.7 min on 16 vCPUs (AMD EPYC).", "Our DFT code, r²SCAN single point (20 atoms, 36 k-points): 8 s on 4 vCPUs (AMD EPYC 9R45).", "Our DFT code, HSE06 single point with band energies (20 atoms, 24 k-points, bands at 6 k-points): 1.9 min on 16 vCPUs (AMD EPYC).", "Our DFT code, r²SCAN single point with band energies (20 atoms, 80 k-points, bands at 4 k-points): 14 s on 4 vCPUs (AMD EPYC).", "Our DFT code, r²SCAN DFPT Γ-point phonons, permittivity and Born charges with their ground state (20 atoms, 36 k-points, further k-points of its own for the field's response): 29 s on 16 vCPUs (AMD EPYC).", "pydefect, finite-size charge corrections, 28 runs: 2 to 5 s each on 4 vCPUs, summing to 65 s.", "Its runs, timed or not, include those on the perfect crystal, and the semilocal search for the defect's structures."]}}